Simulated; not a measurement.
{"material": "amorphous SiO₂/largely crystalline HfO₂ with an oxide layer of 50% Sr and 50% V", "family": "dipole layers between amorphous silica and largely crystalline hafnia", "design": {"dopant": "V", "codopant": "Sr", "share": 50}, "added_cations_1e14_per_cm2": {"Sr": 3.63, "V": 3.63}, "method": "Learned potentials made this structure. NEP89 quenched the two films, and PET-MAD relaxed them, and then, with every mass set to 25 u, melted the middle of the stack at 5000 K, held it at 3200 K for 4.5 ps, cooled it to 1400 K in 9 ps and then to 100 K, and relaxed it. r²SCAN at 500 eV (PAW, Γ point, dipole correction) then relaxed it for up to 12 steps, towards 0.12 eV/Å. Atoms tagged 0 stayed where the potentials put them, and those tagged 2 moved as one body. The undoped stacks' and crystalline oxides' values were calculated beforehand in the DFT code, with the same PAW files. A threshold shift is the vacuum step of a blank, which is the same stack with a layer of HfO₂, less this stack's.", "check_against_measurements": "This method missed its check: for six elements, differences between mean shifts were 0.32 V off, where 0.25 was allowed and predicting no change gives 0.44. That supports a large change's direction, and not its size. The other quantities are unchecked. Measured with Sr alone, in other stacks: the most negative of five caps of unknown dose (Kirsch et al., Applied Physics Letters, 2008), whose shifts were 0.25 to 0.6 V in size (Sivasubramani et al., VLSI Symposium 2007). No measured shift was compared for V.", "limits": "There is no silicon channel, gate metal or fixed charge, and the layer was put at the interface by hand. The potentials have no explicit long-range electrostatics. PET-MAD's energies favour large dipoles more than r²SCAN's do, so it probably exaggerates differences between layers. The slab's free faces can set its gap. The melt's height is fixed by an assumed volume for each oxide, which the added thickness mostly repeats.", "note": "This is one small glass. Its step scatters from glass to glass by 0.6 to 1.2 V, depending on the layer, so only the mean of many is a prediction. A state's shares are as the DFT code divides it among the atoms, and another division would give other shares.", "zero_of_the_shifts": "The blank only adds HfO₂ to HfO₂, which should shift nothing, yet its vacuum step lies 0.26 ± 0.05 V from that of the stack with no layer, for an unknown cause. So the zero of these shifts is unsure by about that much, and those from the blank were mostly more negative than the measured ones.", "threshold_shift_of_all_cells_V": {"mean": -0.648, "standard_error": 0.08, "cells": 126, "mean_from_the_stack_with_no_layer": -0.387}, "r2SCAN": {"vacuum_step_hafnia_less_silica_eV": -0.798, "slab_gap_eV": 3.015, "highest_filled_state_shares": {"O": 0.95, "Si": 0.0, "Hf": 0.04, "Sr": 0.0, "V": 0.0}, "lowest_empty_state_shares": {"O": 0.29, "Si": 0.0, "Hf": 0.02, "Sr": 0.01, "V": 0.68}, "threshold_shift_V": -0.992, "largest_force_left_eV_per_angstrom": 0.095, "dopants": {"Sr": {"effective_coordination_number": 5.93, "oxygen_bond_angstrom": 2.585, "share_of_its_oxygens_on_Si": 0.12, "share_of_its_oxygens_on_Hf": 0.62}, "V": {"effective_coordination_number": 3.77, "oxygen_bond_angstrom": 1.704, "share_of_its_oxygens_on_Si": 0.07, "share_of_its_oxygens_on_Hf": 0.47}}, "Si_O_Si_bridges": 48, "oxygens_on_one_Si": 1, "O_O_bonds": 0}, "structure_from_the_learned_potentials": {"cell_angstrom": [10.5, 10.5, 30.0], "elements": "O O Si O Si O Si O O O O Si O Si O O Si O O O O O O Si O O O O Si O O O Si Si Si O O Si O O Si O Si O O Si Si O O Si O Si Si O Si Si O O O O O O O O O O O Si O O Si Si Hf O O Hf O Hf Hf O O O O O O Hf O Hf O O O O O Hf Hf O Hf Hf O O Hf Hf O O Hf Hf Hf O O Hf O Hf O O O O O O Hf Hf O O O Hf O Hf O O O O O O O O O O O O Hf O O O Hf Hf O O Sr O O O O Sr O O O O V O O V V V O Sr O Sr", "tags": "1110001100010010101011111100111101111010010011000101000010111001101101012222221122122222112122221221112112112121112222121212112111211111211211211111111111111111111111", "positions_angstrom": [[7.021, 2.594, 10.575], [3.373, 5.606, 10.252], [0.59, 6.222, 11.037], [10.055, 2.446, 9.172], [4.059, 4.326, 6.222], [10.076, 6.903, 8.014], [3.424, 6.049, 11.904], [8.052, 1.33, 12.63], [9.13, 8.247, 6.135], [6.52, 6.773, 7.977], [8.006, 0.011, 6.067], [4.355, 8.774, 10.816], [5.602, 4.932, 6.156], [1.937, 6.441, 5.914], [1.162, 7.339, 9.97], [5.473, 0.71, 6.805], [6.54, 5.35, 12.033], [7.048, 4.171, 8.209], [7.234, 6.789, 12.395], [9.766, 10.467, 7.92], [8.977, 0.374, 10.369], [5.588, 8.061, 10.115], [3.523, 9.495, 9.634], [3.055, 0.557, 9.523], [4.872, 3.613, 9.621], [9.818, 6.908, 11.774], [3.003, 5.303, 5.376], [2.064, 6.485, 7.539], [9.011, 0.165, 11.967], [7.082, 3.969, 12.799], [2.111, 3.405, 9.513], [4.942, 5.355, 12.148], [3.913, 1.186, 6.649], [8.398, 7.663, 11.607], [6.459, 3.836, 9.666], [4.737, 9.898, 12.009], [1.766, 5.858, 12.09], [9.46, 9.825, 6.43], [6.908, 5.166, 10.473], [7.665, 1.368, 8.262], [1.809, 9.397, 6.172], [8.084, 7.809, 10.006], [6.841, 5.403, 7.154], [6.835, 9.361, 8.181], [8.447, 9.164, 12.266], [0.592, 3.341, 10.091], [6.793, 7.977, 9.036], [0.389, 10.054, 5.646], [3.007, 0.001, 5.939], [4.273, 0.991, 12.0], [3.948, 2.685, 5.93], [3.452, 4.32, 9.292], [1.074, 7.456, 8.375], [0.328, 6.162, 5.609], [9.141, 1.09, 8.936], [9.542, 6.713, 6.487], [2.741, 1.068, 12.625], [3.537, 4.511, 7.703], [4.121, 1.354, 10.451], [5.45, 1.857, 12.679], [0.064, 4.861, 10.286], [3.166, 1.264, 8.094], [1.465, 8.93, 7.734], [0.734, 2.656, 11.575], [3.636, 7.703, 11.781], [2.218, 7.992, 5.41], [0.083, 0.302, 12.444], [6.933, 2.438, 12.2], [8.254, 5.712, 6.374], [1.615, 0.603, 10.272], [6.946, 0.243, 7.311], [1.3, 1.152, 11.79], [9.753, 8.852, 24.186], [2.75, 2.355, 22.618], [7.999, 4.759, 24.613], [8.002, 0.945, 23.098], [9.748, 2.357, 22.615], [4.501, 0.945, 23.101], [2.304, 7.814, 17.181], [6.225, 1.022, 19.044], [2.75, 7.603, 22.601], [1.002, 9.997, 24.618], [4.632, 9.05, 20.475], [8.005, 10.001, 24.619], [9.752, 5.076, 22.799], [6.252, 8.854, 24.19], [6.25, 10.33, 22.809], [1.003, 6.19, 23.081], [9.862, 4.018, 18.78], [8.075, 1.198, 20.947], [4.498, 10.0, 24.624], [7.763, 8.987, 20.51], [9.757, 7.603, 22.599], [2.752, 3.608, 24.199], [6.251, 3.612, 24.194], [7.999, 2.315, 24.57], [2.697, 2.712, 20.398], [9.75, 3.609, 24.197], [9.753, 10.33, 22.803], [10.099, 9.401, 14.918], [4.355, 0.095, 19.215], [8.161, 5.061, 19.201], [4.503, 2.313, 24.575], [8.112, 3.69, 20.756], [6.163, 7.69, 20.545], [1.002, 0.944, 23.097], [9.831, 2.628, 20.492], [1.039, 6.501, 20.944], [1.001, 7.554, 24.557], [9.701, 7.901, 20.523], [1.002, 4.753, 24.615], [0.996, 5.336, 19.23], [2.29, 3.9, 18.639], [9.732, 9.29, 19.076], [6.252, 5.076, 22.793], [8.004, 7.561, 24.552], [6.247, 2.356, 22.614], [2.753, 5.073, 22.801], [2.82, 7.841, 20.529], [8.002, 6.194, 23.079], [8.508, 6.055, 14.795], [4.503, 4.757, 24.615], [7.859, 6.411, 20.842], [2.751, 8.852, 24.189], [0.981, 1.218, 20.92], [8.127, 0.069, 19.262], [0.997, 2.31, 24.572], [4.502, 6.526, 20.959], [3.074, 4.22, 15.73], [6.535, 3.923, 18.863], [6.253, 7.606, 22.6], [0.858, 9.46, 17.253], [9.718, 6.567, 19.074], [2.684, 1.213, 18.937], [5.755, 4.936, 15.352], [8.596, 3.601, 15.756], [4.505, 7.56, 24.552], [2.393, 8.923, 15.322], [6.229, 2.648, 20.429], [2.751, 10.328, 22.805], [1.038, 8.994, 20.746], [4.438, 1.202, 20.942], [4.502, 6.192, 23.08], [0.977, 10.394, 19.277], [7.543, 9.446, 17.568], [4.825, 9.633, 17.334], [4.486, 5.037, 18.392], [4.454, 3.65, 20.426], [0.954, 6.425, 17.076], [6.008, 7.31, 18.528], [7.834, 5.711, 17.26], [4.426, 8.468, 14.173], [2.713, 9.159, 18.859], [2.674, 6.639, 18.933], [0.979, 3.832, 20.78], [1.096, 1.178, 15.536], [0.972, 10.015, 15.573], [3.506, 6.158, 13.762], [9.808, 1.277, 18.907], [4.069, 5.412, 15.22], [6.135, 8.542, 17.224], [7.669, 4.971, 15.679], [6.334, 8.023, 15.675], [9.301, 7.682, 16.59], [3.89, 6.756, 16.362], [0.626, 3.358, 16.488]]}, "structure_after_r2SCAN": {"cell_angstrom": [10.5, 10.5, 30.0], "elements": "O O Si O Si O Si O O O O Si O Si O O Si O O O O O O Si O O O O Si O O O Si Si Si O O Si O O Si O Si O O Si Si O O Si O Si Si O Si Si O O O O O O O O O O O Si O O Si Si Hf O O Hf O Hf Hf O O O O O O Hf O Hf O O O O O Hf Hf O Hf Hf O O Hf Hf O O Hf Hf Hf O O Hf O Hf O O O O O O Hf Hf O O O Hf O Hf O O O O O O O O O O O O Hf O O O Hf Hf O O Sr O O O O Sr O O O O V O O V V V O Sr O Sr", "tags": "1110001100010010101011111100111101111010010011000101000010111001101101012222221122122222112122221221112112112121112222121212112111211111211211211111111111111111111111", "positions_angstrom": [[7.015, 2.613, 10.563], [3.454, 5.596, 10.266], [0.541, 6.199, 11.0], [10.055, 2.446, 9.172], [4.059, 4.326, 6.222], [10.076, 6.903, 8.014], [3.368, 6.08, 11.917], [8.034, 1.355, 12.615], [9.13, 8.247, 6.135], [6.52, 6.773, 7.977], [8.006, 0.011, 6.067], [4.343, 8.77, 10.815], [5.602, 4.932, 6.156], [1.937, 6.441, 5.914], [1.155, 7.32, 9.964], [5.473, 0.71, 6.805], [6.457, 5.382, 12.072], [7.048, 4.171, 8.209], [7.256, 6.776, 12.342], [9.766, 10.467, 7.92], [8.987, 0.39, 10.374], [5.601, 8.072, 10.139], [3.544, 9.5, 9.607], [3.041, 0.546, 9.519], [4.842, 3.535, 9.576], [9.819, 6.924, 11.771], [3.003, 5.303, 5.376], [2.064, 6.485, 7.539], [8.98, 0.171, 11.972], [7.006, 3.978, 12.786], [2.088, 3.443, 9.515], [4.869, 5.457, 12.33], [3.913, 1.186, 6.649], [8.388, 7.661, 11.574], [6.414, 3.837, 9.657], [4.681, 9.884, 12.018], [1.724, 5.762, 12.0], [9.46, 9.825, 6.43], [6.713, 5.185, 10.486], [7.665, 1.368, 8.262], [1.809, 9.397, 6.172], [8.102, 7.791, 9.968], [6.841, 5.403, 7.154], [6.835, 9.361, 8.181], [8.432, 9.164, 12.211], [0.573, 3.348, 10.089], [6.793, 7.977, 9.036], [0.389, 10.054, 5.646], [3.007, 0.001, 5.939], [4.251, 0.975, 12.006], [3.948, 2.685, 5.93], [3.453, 4.318, 9.295], [1.074, 7.456, 8.375], [0.328, 6.162, 5.609], [9.141, 1.09, 8.936], [9.542, 6.713, 6.487], [2.706, 1.013, 12.651], [3.537, 4.511, 7.703], [4.07, 1.357, 10.471], [5.421, 1.861, 12.656], [-0.017, 4.849, 10.259], [3.166, 1.264, 8.094], [1.465, 8.93, 7.734], [0.733, 2.647, 11.568], [3.507, 7.734, 11.719], [2.218, 7.992, 5.41], [0.06, 0.292, 12.469], [6.903, 2.454, 12.186], [8.254, 5.712, 6.374], [1.599, 0.578, 10.275], [6.946, 0.243, 7.311], [1.273, 1.136, 11.786], [8.619, 9.166, 24.31], [1.615, 2.669, 22.741], [6.864, 5.073, 24.737], [6.868, 1.259, 23.222], [8.613, 2.671, 22.738], [3.366, 1.259, 23.225], [1.204, 8.066, 17.275], [5.1, 1.304, 19.163], [1.616, 7.917, 22.725], [-0.133, 10.311, 24.742], [3.509, 9.353, 20.6], [6.87, 10.315, 24.743], [8.617, 5.39, 22.922], [5.118, 9.168, 24.314], [5.116, 10.644, 22.932], [-0.131, 6.505, 23.205], [8.751, 4.299, 18.956], [6.948, 1.497, 21.054], [3.364, 10.315, 24.747], [6.633, 9.295, 20.611], [8.622, 7.917, 22.722], [1.618, 3.922, 24.323], [5.116, 3.926, 24.318], [6.865, 2.629, 24.694], [1.588, 2.985, 20.522], [8.615, 3.924, 24.32], [8.618, 10.644, 22.926], [9.093, 9.737, 14.932], [3.227, 0.382, 19.329], [7.066, 5.356, 19.382], [3.368, 2.627, 24.698], [6.994, 3.99, 20.916], [5.031, 8.007, 20.678], [-0.133, 1.258, 23.22], [8.709, 2.91, 20.618], [-0.065, 6.797, 21.083], [-0.133, 7.869, 24.68], [8.572, 8.206, 20.639], [-0.133, 5.067, 24.738], [-0.123, 5.596, 19.406], [1.18, 4.188, 18.741], [8.613, 9.579, 19.18], [5.117, 5.391, 22.917], [6.87, 7.875, 24.676], [5.112, 2.67, 22.738], [1.619, 5.388, 22.924], [1.687, 8.132, 20.646], [6.868, 6.508, 23.203], [7.281, 6.219, 14.94], [3.368, 5.072, 24.739], [6.738, 6.729, 20.97], [1.617, 9.166, 24.313], [-0.144, 1.509, 21.033], [7.004, 0.366, 19.361], [-0.137, 2.624, 24.695], [3.373, 6.828, 21.067], [1.986, 4.505, 15.533], [5.436, 4.224, 19.006], [5.119, 7.92, 22.724], [-0.24, 9.724, 17.322], [8.642, 6.853, 19.216], [1.562, 1.5, 19.044], [4.709, 4.957, 15.808], [7.613, 3.847, 16.083], [3.37, 7.874, 24.676], [1.359, 9.174, 15.414], [5.12, 2.93, 20.55], [1.617, 10.642, 22.929], [-0.092, 9.291, 20.86], [3.295, 1.497, 21.054], [3.367, 6.506, 23.203], [-0.148, 10.678, 19.388], [6.436, 9.716, 17.667], [3.714, 9.904, 17.473], [3.392, 5.365, 18.576], [3.336, 3.935, 20.55], [-0.161, 6.734, 17.096], [4.872, 7.604, 18.654], [6.783, 6.058, 17.456], [3.383, 8.752, 14.189], [1.591, 9.445, 18.979], [1.522, 6.925, 19.04], [-0.12, 4.123, 20.923], [0.144, 1.45, 15.624], [-0.04, 10.293, 15.656], [3.205, 6.338, 13.764], [8.682, 1.563, 19.022], [3.16, 5.623, 15.336], [5.02, 8.818, 17.34], [6.604, 5.156, 15.978], [5.189, 8.295, 15.782], [8.205, 7.981, 16.615], [2.77, 6.956, 16.43], [-0.334, 3.648, 16.57]]}, "run_times": ["melt and quench of 2 cells with the learned potential PET-MAD, 64 runs (166 atoms): 2,007 to 5,670 s each on 4 vCPUs (AMD EPYC, Intel Xeon).", "r²SCAN relaxation, 128 runs (166 atoms): 115 to 1,144 s each on 16 vCPUs (AMD EPYC, Intel Xeon).", "HSE06 single point, 4 runs (166 atoms): 723 to 1,045 s each on 16 vCPUs (AMD EPYC, Intel Xeon)."]}